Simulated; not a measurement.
{"formula": "Rb2MnH6", "space_group": "Fm-3m", "property": "magnetocrystalline anisotropy and orbital moments", "method": {"name": "r²SCAN with spin–orbit coupling, in the projected form, by second variation", "program": "dft", "known_error": "Our tests hardly cover such a crystal, and so don't give its error. r²SCAN has no unique form for spins that can tilt. On 60 random magnets with small cells, in the DFT code but with older PAW data and coarser k-meshes, the spin–orbit part in its multicollinear form, which we trust less, differed from the projected form's by a median of 21%, and had the other sign for 6. In the projected form, second variation came within 10% of self-consistent runs for 56 of the 58 of those that had both."}, "notes": ["The anisotropy is for 0 K, and includes the dipolar energy.", "The remaining notes are on the crystal's structure and ground state.", "r²SCAN can choose the wrong magnetic order, or give one to a crystal that really has none."], "caution": "Some of these results are doubtful; see the notes after them.", "structure": {"cell": {"a": 8.518}, "sites": [["Rb", "8c", 0.25, 0.25, 0.25], ["Mn", "4a", 0, 0, 0], ["H", "24e", 0.1931, 0, 0]], "relaxed_in": "r²SCAN", "starting_structure": "a calculated one from the Alexandria database"}, "values": {"anisotropy_constant_MJ_per_m3": -0.0099, "anisotropy_energy_meV_per_magnetic_atom": -0.0096, "easy_plane_at_right_angles_to": "c", "direction_is_clear_of_the_known_error": false}, "ground_state": {"method": "r²SCAN", "program": "dft", "energy_above_hull_meV_per_atom": 0, "magnetic_order": "antiferromagnetic"}, "notes_on_the_results": {"notes": ["In the calculated order, spins are opposed in 2/3 of the Mn–Mn pairs at 6.02 Å and in none at 8.52 Å. The real crystal's pattern can be another.", "These values may be far off, even in sign, since it is an insulator whose Mn has a d orbital of the minority spin that is 50% full.", "Spin–orbit coupling is added to the collinear state by second variation. In r²SCAN the spin moments within atomic spheres are Mn ±2.38, H ±0.03 μB. Without spin–orbit coupling, and on a rough k-mesh, the gap is about 3.7 eV.", "The spins come out lying in the plane at right angles to c. Along c they cost 0.0096 meV per magnetic atom more, so K = −0.0099 MJ/m³. K is less than semilocal functionals usually miss by in an insulator, so which direction is easier isn't settled. The order has less symmetry than the crystal, and this is for the domain whose spins are reversed by the shortest step along [011] and kept by that along [110].", "In meV per magnetic atom, the energy along a less that along c is made of +0.0003 from spin–orbit coupling in second variation and −0.0099 from the dipolar fields between the atoms (without a sample's shape). Half the change in each element's spin–orbit energy is Rb +0.0002, Mn +0.0001, H +0.0000. That splits what two elements cause together equally between them, and would add up to the first part if second order were exact.", "Orbital moments projected on orthogonalised (Löwdin) atomic orbitals are all under 0.002 μB.", "The dipolar part is summed over the spin density of the run without spin–orbit coupling. It leaves out each atom's field on itself, taking an atom to be all the points that lie nearest to it.", "In its projected form, r²SCAN sees the spin density only along the direction that is being tested, so a tilt of the spins away from that direction has no exchange field.", "The finest k-mesh has 256 points, with a smearing of 0.05 eV. The directions are compared by their free energies at that smearing. The PAW data and the cutoff, of 561 eV, are the defaults of the DFT code.", "The remaining notes are on the crystal's structure and ground state.", "Without a U, the gap in r²SCAN of a compound with moments on an open d shell can be several times too narrow."]}, "run_times": {"this_property": ["r²SCAN single point (18 atoms, 32 k-points, spin-polarised): 8 s on 4 vCPUs (Intel Xeon).", "NumPy and SciPy, dipolar sum over the spin density: 9 s on 4 vCPUs (Intel Xeon).", "r²SCAN single point with force-theorem magnetic anisotropy, continued from the converged state, 2 runs (18 atoms, 32 k-points, spin-polarised): 30 s and 67 s (256-point k-mesh for the non-self-consistent bands) on 4 vCPUs (Intel Xeon).", "Together these used 7.6 vCPU-minutes."]}}